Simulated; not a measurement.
{"formula": "CaIrSn3", "space_group": "I4mm", "property": "plasma frequency and Fermi velocity", "method": {"name": "r²SCAN", "program": "The DFT code and BoltzTraP2 26.3.1", "known_error": "In our tests on 28 metals, its plasma frequencies missed the measured ones by 13% in the median and were mostly too high, most of all in the magnets Fe and FeSn, at 1.7 and 2.6 times the measured."}, "notes": ["BoltzTraP2 interpolated the bands from 380 irreducible k-points. The sums over the Fermi surface are at 300 K, without spin–orbit coupling. The plasma frequency is Drude's, unscreened. All electrons are taken to have one mean free path λ, which isn't calculated. Correlations that make electrons heavier are left out."], "structure": {"cell": {"a": 4.769, "c": 11.053}, "sites": [["Ca", "2a", 0, 0, 0], ["Ir", "2a", 0, 0, 0.3478], ["Sn", "2a", 0, 0, 0.5759], ["Sn", "4b", 0, 0.5, 0.2497]], "relaxed_in": "r²SCAN", "starting_structure": "a calculated one from the Alexandria database"}, "values": {"plasma_frequency_eV": 3.75, "rms_fermi_velocity_1e5_m_per_s": 6.34, "resistivity_times_mean_free_path_1e-16_ohm_m2": 22.9, "lowest_plasma_frequency_eV": 3.31, "highest_plasma_frequency_eV": 4.52, "resistivity_times_mean_free_path_along_best_axis_1e-16_ohm_m2": 16.3, "resistivity_times_mean_free_path_along_worst_axis_1e-16_ohm_m2": 28.7}, "ground_state": {"method": "r²SCAN", "program": "dft", "energy_above_hull_meV_per_atom": 94, "magnetic_order": "none"}, "notes_on_the_results": {"notes": ["The plasma frequency is 3.31 eV in the ab plane and 4.52 along c, with a root mean square of 3.75. On their own k-mesh, these sums have 0.34 states per eV and atom at the Fermi level.", "The resistivity times λ is 28.7 × 10⁻¹⁶ Ω m² in the ab plane and 16.3 along c, with a harmonic mean of 22.9."]}, "run_times": {"this_property": ["r²SCAN single point with band energies, 4 runs (5 atoms, 400 k-points): from 7 s (bands at 66 k-points) to 61 s (bands at 320 k-points) on 4 vCPUs, summing to 2.6 min.", "r²SCAN single point with band energies (5 atoms, 400 k-points, bands at 380 k-points): 8 s on 16 vCPUs (AMD EPYC).", "BoltzTraP2, band interpolation and Boltzmann transport, 3 runs (5 atoms, 4 bands): from 5 s (66 irreducible k-points) to 7 s (380 irreducible k-points) on 4 vCPUs (Intel Xeon), summing to 18 s.", "Together these used 14 vCPU-minutes."]}}